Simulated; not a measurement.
{"formula": "Zr2Co2Si", "space_group": "C2/c", "property": "relaxed structure and formation energy", "method": {"name": "r²SCAN", "program": "dft", "known_error": "On alloys and other crystals with few anions or none in our tests, it missed measured formation enthalpies by 0.05 eV per atom and volumes by 1.5% on average. Its competing phases and elements may have used any of our builds. Put on one zero, their energies agreed within 0.13 meV per atom in nine of ten, but about one magnetic run in fifty ended in another state."}, "notes": ["A learned potential took the relaxation's first steps, and DFT finished it. No distortion of lower symmetry was looked for, except any that an order of spins or orbitals brings, so the crystal may be unstable against one.", "The hull is built from a list of measured and predicted phases of these elements, in the same method. Most of those were relaxed by a learned potential and then loosely by DFT, which in a few left the potential's cell as it was.", "In our tests the cohesive energies of 22 transition metals missed by 0.4 eV per atom on average, and a compound carries its elements' errors in proportion.", "The states at the Fermi level are averaged over about 0.1 eV.", "The formation energy is relative to ω-Zr (lower in r²SCAN than its usual form), ferromagnetic fcc Co (lower in r²SCAN than its usual form) and diamond Si.", "Our list of phases has no other structure of this formula, so none was compared.", "r²SCAN puts the magnetic metals Cr, Fe and Co too low in energy beside many of their compounds, so one that has been made can seem unstable, most of all where that element is among its competing phases. In our tests, the formation energies of CoSb, Co₂P, Zr₂Co, HfCo₂, FeGe, FeSi and Cr₃Si lay about 0.1 to 0.2 eV per atom above measured ones, but those of Pt's alloys with Cr or Fe (CrPt₃, FePt, FePt₃ and Fe₃Pt) lay about as far below."], "values": {"formation_energy_eV_per_atom": -0.51, "energy_above_hull_meV_per_atom": 105, "cohesive_energy_eV_per_atom": 5.61, "band_gap_eV": 0.0, "states_at_fermi_level_per_eV_per_atom": 0.91, "unenhanced_sommerfeld_coefficient_mJ_per_K2_per_mol_of_atoms": 2.14, "density_g_per_cm3": 7.17, "volume_Å3_per_atom": 15.21, "magnetic_order": "none", "dimensions_of_bonding": 3, "is_polar": false, "nearest_neighbours_Å": {"Co–Si": 2.31, "Zr–Co": 2.68}, "neighbours": {"Zr": "6 Co at 2.68 to 2.79 Å, 4 Si at 2.99 to 3.03 Å and 5 Zr (2 at 3.22, 1 at 3.24 and 2 at 3.27 Å)", "Co": "2 Si at 2.31 and 2.35 Å, 2 Co at 2.37 and 2.70 Å and 6 Zr at 2.68 to 2.79 Å", "Si": "4 Co (2 at 2.31 and 2 at 2.35 Å) and 8 Zr at 2.99 to 3.03 Å [distorted icosahedron]"}, "shortest_distances_of_other_pairs_Å": {"Si–Si": 3.8}, "lowest_mixture_of_other_formulas": [{"formula": "ZrCoSi", "space_group": "Pnma", "share_of_atoms": 0.6, "formation_energy_eV_per_atom": -0.814, "structure_is_from": "the Materials Project"}, {"formula": "ZrCo", "space_group": "Pm-3m", "share_of_atoms": 0.4, "formation_energy_eV_per_atom": -0.318, "structure_is_from": "the Materials Project"}], "energy_above_that_mixture_meV_per_atom": 105}, "structure": {"cell": {"a": 8.816, "b": 5.017, "c": 7.071, "beta": 103.36}, "sites": [["Zr", "8f", 0.1484, 0.1405, 0.1479], ["Co", "8f", 0.1333, 0.3642, 0.5046], ["Si", "4e", 0, 0.6387, 0.25]], "relaxed_in": "r²SCAN", "before_relaxation": {"source": "a calculated one from the Alexandria database", "space_group": "C2/c", "cell": {"a": 8.904, "b": 5.075, "c": 7.046, "beta": 103.55}, "sites": [["Zr", "8f", 0.1494, 0.1365, 0.1488], ["Co", "8f", 0.1337, 0.3676, 0.5043], ["Si", "4e", 0, 0.6457, 0.25]]}}, "notes_on_the_results": {"notes": ["The relaxed crystal is itself among the listed phases, one from Alexandria.", "No lower state came from starting with parallel or opposed spins."]}, "run_times": {"relaxation_and_ground_state": ["The learned potential PET-OMat, first guess at the structure, which DFT may not use (10 atoms): 9 s on 4 vCPUs (AMD EPYC).", "r²SCAN single point, 2 runs (10 atoms): 10 s (300 k-points, light settings) and 12 s (72 k-points, spin-polarised) on 4 vCPUs (AMD EPYC).", "r²SCAN single point, 9 runs: from 8 s (10 atoms, 300 k-points, spin-polarised, light settings) to 31 s (20 atoms, 150 k-points, spin-polarised, light settings) on 16 vCPUs, summing to 2.6 min.", "r²SCAN relaxation (10 atoms, 240 k-points, 6 steps): 15 s on 16 vCPUs (AMD EPYC).", "r²SCAN single point with band energies (10 atoms, 300 k-points, bands at 447 k-points): 11 s on 16 vCPUs (AMD EPYC).", "Together these used 50 vCPU-minutes."]}}